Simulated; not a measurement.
{"formula": "BeSiN2", "space_group": "Pna2_1", "property": "point defect", "of": {"defect": "Be vacancy"}, "method": {"name": "r²SCAN supercell at one k-point, searched from several starting structures in PBEsol, corrected for its size, and set against HSE06's band edges", "program": "VASP 6.6.1, with our DFT code for the band edges and the permittivity, and pydefect 0.10.1 for the correction", "known_error": "This sort of defect wasn't checked systematically, but donors' levels deeper than 0.1 eV were 0.4 eV from measured ones on average, and anion vacancies' 0.6 eV; formation energies were 0.5 eV off for Schottky and Frenkel pairs, nearly all in halides, and a like calculation of neutral oxygen vacancies was 0.8 eV off."}, "notes": ["Charges from +4 to −2 were calculated, in a supercell of 128 atoms whose images lie 11.0 Å apart. There, at one mean-value k-point, away from Γ, VASP relaxed 44 defect structures with PBEsol, and then, with r²SCAN, the best at each charge that the defect held. A relaxation stops, often at its first step in the second functional, once it is predicted to gain under 4 meV more in the first or 8 meV in the second, and that gain is counted. One that runs out of steps may have up to 50 meV left. The size correction (after Kumagai and Oba) uses a static permittivity of 8.0 to 9.1 by axis.", "The remaining notes are on the crystal's structure and ground state.", "The gap in r²SCAN is typically 20 to 30% too narrow, by our tests."], "caution": "Some of these results are doubtful; see the notes after them.", "values": {"stable_charges": null, "transition_levels": null, "formation_energy_with_fermi_level_at_valence_band_top_eV": null, "formation_energy_with_fermi_level_in_mid_gap_eV": null}, "structure": {"cell": {"a": 4.971, "b": 5.741, "c": 4.673}, "sites": [["Be", "4a", 0.083, 0.1253, 0], ["Si", "4a", 0.0851, 0.6251, -0.0003], ["N", "4a", 0.0847, 0.1281, 0.3795], ["N", "4a", 0.0791, 0.6221, 0.374]], "relaxed_in": "r²SCAN", "starting_structure": "a measured one from the Crystallography Open Database"}, "ground_state": {"method": "r²SCAN", "program": "our DFT code", "energy_above_hull_meV_per_atom": 0, "magnetic_order": "none"}, "notes_on_the_results": {"notes": ["The band edges are HSE06's, by our DFT code, 6.5 eV apart. Aligned by the mean electrostatic potential, HSE06's valence-band top lies 0.68 eV below r²SCAN's, and its conduction-band bottom 0.02 eV above r²SCAN's, whose gap is 5.80 eV with the supercell's settings. Unless it is said below, a deep level stays put while those edges move, so its depth changes by that edge's shift.", "The defect's levels aren't settled, since at a charge of 0 a run didn't finish or didn't settle.", "The study goes on without counting those runs of the defect, so none of the numbers below is settled. As the Fermi level rises through the gap, the defect's charge goes from 0 to −1, then −2. (0/−1) isn't settled: at a charge of 0, a state that holds its hole may be missing. (−1/−2) lies 2.54 eV above the valence-band top and 3.96 eV below the conduction-band bottom: its hole traps itself on a single N (one with 1 Be and 2 Si neighbours). That comes from the closed shell's own orbital, counted from the band edge, which avoids the self-interaction that spreads such a carrier. This level moves with that edge, so HSE06's shift is no part of its depth. It isn't known whether the defect can turn positive.", "At a charge of −2, its 4 nearest N (at first 1.77 Å away) move about 0.15 Å outwards. At a charge of −1 the defect has the trapped hole. 70% of its orbital is on one N. The N's 2 bonds to Si, of 1.68 Å, lengthen by 0.07 Å, and its bond to Be, of 1.68 Å, lengthens by 0.06 Å.", "Formation energy, not settled: 3.03 eV with the Fermi level in mid-gap (6.80 eV or less at the valence-band top and −3.47 eV at the conduction-band bottom), under the conditions of growth that favour the defect most, with a chemical potential, counted from the element at 0 K, of −1.92 eV for Be, in equilibrium with N₂ gas at 1000 K and 1 bar and solid Si₃N₄ from the Materials Project. Under the conditions that favour it least, it costs 1.67 eV more. Where the energy is below zero, the defect would form until it had moved the Fermi level.", "At a charge of −1 the defect can capture an electron from the conduction-band bottom, which frees 3.96 eV. Its luminescence isn't settled, since its levels aren't, so these numbers are only for information. The atoms then move, by 0.8 amu^½ Å in mass-weighted distance, and give 0.79 eV to phonons, so the emission peaks at 3.17 eV. Of that relaxation, 0.21 eV is the correction for the cell's size, mostly for the ions' polarisation beyond it. The motion and its forces are only those within the cell. By the forces that set off that motion, the phonons' mean energy is 101 meV, and so the Huang–Rhys factor is 7.7. That makes the band 0.66 eV wide at half its height in the cold, and 0.68 eV at 300 K. The two states' parabolas cross 3.2 eV up, which is the classical barrier to capture without light. Any error in HSE06's gap passes into these energies.", "At a charge of 0 at least one starting structure didn't settle, or rearranged the whole cell, and is left out. At a charge of 0 or above, the vacancy's holes can bond the anions around it in many ways. So further starting structures brought those anions together, or moved one towards the empty site. The most promising new structures, if any, were also relaxed in r²SCAN, and count where it finds them clearly lower. A still lower one isn't ruled out.", "These further numbers aren't settled. States at a charge of +4, +1 and 0 aren't counted, since this method can't put a further, loosely held hole on the same footing as the trapped first one. If they are counted, then by r²SCAN's own states, at +4, +3, +2, +1, 0, −1 and −2, without the trapped one, (+4/+1) lies 0.20 eV above the valence-band top, (+1/0) lies 1.24 eV above the valence-band top and (0/−1) lies 1.83 eV above the valence-band top."]}, "run_times": {"this_property": ["Our DFT code, r²SCAN single point (16 atoms, 72 k-points): 4 s on 4 vCPUs (AMD EPYC).", "Our DFT code, HSE06 single point with band energies (16 atoms, 54 k-points, bands at 3 k-points): 18 s on 16 vCPUs (AMD EPYC).", "Our DFT code, r²SCAN single point with band energies (16 atoms, 180 k-points, bands at 4 k-points): 16 s on 4 vCPUs (AMD EPYC).", "Our DFT code, r²SCAN DFPT Γ-point phonons, permittivity and Born charges with their ground state (16 atoms, 72 k-points, further k-points of its own for the field's response): 11 s on 16 vCPUs (AMD EPYC).", "pydefect, finite-size charge corrections, 47 runs: 2 to 4 s each on 4 vCPUs, summing to 1.8 min.", "Its runs, timed or not, include those on the perfect crystal, and any on an element, but not those behind its hull of competing phases."]}}